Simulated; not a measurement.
{"property": "capture of carriers at a defect's level", "host": "bixbyite Sc₂O₃", "formula": "Sc2O3", "space_group": "Ia-3", "defect": "Al on a site of Sc", "symbol": "Al_Sc", "level": "(0/-1)", "lies_on": "site 1 of Sc's 2 kinds (6 O at a mean 2.12 Å in the crystal)", "series": ["Capture at the levels of Al_Sc in bixbyite Sc₂O₃", "Capture at the (0/-1) level of Al_Sc in bixbyite Sc₂O₃, alone and with a neighbouring defect", "Capture at the (0/-1) level of defects on a site of Sc in bixbyite Sc₂O₃", "Capture at the (0/-1) level of Al on a cation's site, in several hosts"], "method": "Every value is calculated by DFT, and not measured, in our plane-wave PAW DFT code. Each is under its method's name: the screened hybrid HSE06; DD-r²SCAN, which is r²SCAN with a share of 1/ε∞ = 0.235 of unscreened exact exchange; the middle-range hybrid HISS; or plain r²SCAN, whose gap is too narrow. The cell has 160 sites, on r²SCAN's lattice, with one mean-value k-point and smooth cutoffs centred on 510 eV (HSE06 and HISS) and 540 eV (DD-r²SCAN and r²SCAN). Each charge's start came from a search of many sites, shapes and spins in r²SCAN and HSE06, on an earlier build. HSE06 relaxed those starts. To find two states that a downhill path joins, one charge's structure is then given the other charge and relaxed. Each method relaxed both states at those spins, and followed each along the line through the minima, with closed shells kept unpolarised. Lower electronic states were searched for at both minima's structures, and not at the other points. The points take a looser SCF tolerance than the default, which moved a test's energy by under 0.2 meV. Where the carrier leaves its orbital on the defect, the difference of the two curves is extended as a straight line. Levels have Kumagai and Oba's correction (Phys. Rev. B 89, 195205), and count from that method's own band edges. The ions beyond the cell are added, as a second vibration that a point charge displaces, to the relaxation energies, Huang–Rhys factors, light, barriers and cross-sections. Cross-sections follow Alkauskas, Yan and Van de Walle (Phys. Rev. B 90, 075202), on each method's anharmonic curves. All take HSE06's electron–phonon coupling with the bands within 26 meV of the edge, uncorrected for the cell's charge, and a point charge's Sommerfeld factor at HSE06's harmonic mean mass. That analysis is by our own code. There is no spin–orbit coupling, dispersion term, vibrational entropy or narrowing of the gap by vibrations.", "lab_check": {"result": "This kind missed most of the marks that were set before it was compared with measurements. Only its levels passed. The figures are HSE06's, mostly for Si, Ge and GaN, and no gate oxide or silicon nitride was checked.", "levels": "Passed in HSE06 and DD-r²SCAN, and missed in the other two. 55 of 57 were found, and missed by 0.13 eV on average (10% of the gap), and by up to 0.67. DD-r²SCAN's missed by 0.13, HISS's by 0.18 and r²SCAN's by 0.28. Differences within a host missed by 0.14 eV, which is 90% of their mean size, though those over 0.2 eV had the right sign in 93% of pairs. The only three in oxides (Ga₂O₃ and ZnO) were all about 0.4 eV too shallow (34 to 71% of their depth). HSE06's gaps of GaN and AlN are 8% too narrow, and the other hybrids' 5 to 16% too wide. Oxides' gaps may be further off.", "relaxation_energies": "Missed. 20 were too large by 0.17 eV on average (53% of the measured mean), as an offset and not a factor, and the other hybrids' were larger still. In GaN about 0.07 eV of that comes from how the measured ones are defined. Changes within a host were good to 28%, and those over 0.1 eV had the right sign in 96% of pairs. Ten phonon energies were 37% too low, largely as they leave out the ions beyond the cell.", "light": "Missed. All 16 energies were too low, by 0.45 eV on average (17%; DD-r²SCAN's missed by 12% and HISS's by 11%) and by up to 1.3 in ZnO, though changes over 0.2 eV within a host all had the right sign. Ten widths in GaN were within 11% on average, but their order was unreliable.", "cross_sections": "Missed badly. 30 of 44 got a value. The 16 that release under three times their relaxation energy were off by a median factor of 10, and by up to 10⁵. The other 14 were off by a median factor of about 6,000, and by up to 10¹⁰ or more, nearly all too low, as were all 7 at attractive centres.", "barriers": "Missed. The cross-sections' own had a value for only 11, which missed by 0.02 eV on average, or as much as their size. Of the 16 classical barriers on the curves, 8 were under 0.1 eV, and the rest were 0.12 to 2.3 eV. So a high barrier or a small cross-section here doesn't show that the real capture is slow."}, "known_error": "A random sample, of 69 levels of 25 defects, was repeated in HSE06 in a cell about twice as large, at one k-point. In gaps over 2 eV the levels moved by 0.3% of the gap on average, the relaxation energies by 1.5% of their mean and the barriers by 5% of theirs. In narrower gaps those were 1.3%, 7% and 27%, the last mostly in a few cases. Cross-sections typically moved under twofold, but at worst by over 10⁵ (in Ge). By the later, fuller set of those repeats, about one in nine distances between the minima, and one in seven Huang–Rhys factors, moved by 10% or more. Searching 26 crossings in all coordinates changed their barriers by about 20% of their mean, and lowered 5 by over 0.1 eV. In a small cell, VASP's HSE06 repeated 172 sums of the two relaxation energies to 0.3% of their mean in the wider gaps, and to 0.5% in the narrower. In one more it ended in another electronic state, and was 55% higher. A barrier that rests on an extended curve is rough. Searching 61 defects again, with three times the random moves, found a lower state at 7 of their 183 stable charges (4%).", "definitions": "Q is the mass-weighted distance along the straight line from the higher charge's minimum (x = 0) to the lower's (x = 1). A charge's relaxation energy is its energy at the other's structure above its own minimum. Its phonon energy is from the cell's curvature along Q about that minimum, and its Huang–Rhys factor counts the phonons in its relaxation. A barrier on the curves is the least classical energy at which the two states meet, with the carrier at its band's edge. Tunnelling or a crossing off the line can make a real activation energy far lower, and a repulsive centre's field adds to it. Marcus's is (released − λ)²/4λ, for the mean relaxation energy λ, where the two are within twofold. A capture is inverted if it releases more than the final charge's relaxation energy. Light's energies are vertical ones, between the level and that band's edge. They're given where they lie in the gap and both charges keep the carrier on the defect, and don't show that it glows. A width is at half height, for a Gaussian. It takes one vibration along the line for all those in the cell, and so is narrower than they would give wherever soft and stiff ones both take part. A cross-section is for direct capture by many phonons alone, into one final structure, and is the coefficient over √(3kT/m), with the density-of-states mass. It leaves out capture through excited or hydrogen-like states, other vibrations, Auger capture and light, so a real one can be far larger. The carrier is taken to be in its band, though many oxides trap holes by themselves. A host's atom between the sites, with an empty site beside it, has sometimes just swung aside by about 1 Å, with its bonds whole. A small v is a vacancy.", "notes_with_values_in_HSE06_unless_they_name_another_method": ["Some of these results are doubtful; see the notes after them."], "band_gap_eV": {"HSE06": 5.71, "DD-r²SCAN": 6.71, "HISS": 6.65, "r²SCAN": 4.44}, "level_above_valence_band_eV": {"HSE06": 5.58, "DD-r²SCAN": 6.17, "HISS": 6.36, "r²SCAN": 4.69}, "distance_between_the_minima_u½Å": {"HSE06": 2.05, "DD-r²SCAN": 2.1, "HISS": 2.11, "r²SCAN": 1.88}, "longest_move_of_an_atom_Å": {"HSE06": 0.14, "DD-r²SCAN": 0.15, "HISS": 0.15, "r²SCAN": 0.12}, "part_of_each_relaxation_energy_from_ions_beyond_the_cell_eV": 0.29, "states": [{"charge": 0, "net_spin_μB": 0, "structure_in_HSE06": "One Al lies on a 6-fold site of Sc, with 6 O at 1.98 Å.", "relaxation_energy_eV": {"HSE06": 1.28, "DD-r²SCAN": 1.36, "HISS": 1.41, "r²SCAN": 1.11}, "phonon_energy_meV": {"HSE06": 45, "DD-r²SCAN": 46, "HISS": 46, "r²SCAN": 44}, "Huang_Rhys_factor": {"HSE06": 25.0, "DD-r²SCAN": 27.0, "HISS": 28.0, "r²SCAN": 22.0}}, {"charge": -1, "net_spin_μB": 1, "structure_in_HSE06": "One Al lies on a 6-fold site of Sc, with 6 O at 1.90 to 2.00 Å.", "relaxation_is_a_rough_one_from_an_extended_curve_in": "HSE06, DD-r²SCAN, HISS and r²SCAN", "relaxation_energy_eV": {"HSE06": 1.07, "DD-r²SCAN": 1.05, "HISS": 1.07, "r²SCAN": 0.97}, "phonon_energy_meV": {"HSE06": 41, "DD-r²SCAN": 42, "HISS": 43, "r²SCAN": 38}, "Huang_Rhys_factor": {"HSE06": 23.0, "DD-r²SCAN": 21.0, "HISS": 21.0, "r²SCAN": 21.0}}], "electron_capture": {"reaction": "Al_Sc(0) + e⁻ → Al_Sc(-1)", "centre": "neutral", "energy_released_eV": {"HSE06": 0.13, "DD-r²SCAN": 0.55, "HISS": 0.29, "r²SCAN": -0.25}, "barrier_rests_on_an_extended_curve_in": "HSE06, DD-r²SCAN and r²SCAN", "barrier_on_the_curves_eV": {"DD-r²SCAN": 0.08}, "Marcus's_barrier_eV": {"HSE06": 0.23, "DD-r²SCAN": 0.09, "HISS": 0.18, "r²SCAN": 0.4}, "absorbed_light_that_frees_the_carrier_eV": {"HSE06": 1.41, "DD-r²SCAN": 1.91, "HISS": 1.71, "r²SCAN": 0.85}, "direct_multiphonon_cross_section_at_300_K_cm²": {"HSE06": 2.2e-19, "DD-r²SCAN": 8.1e-17, "HISS": 1.6e-18, "r²SCAN": 1.1e-22}, "its_range_among_the_hybrids_in_decades": 2.6, "in_HSE06": {"coupling_eV_per_u½Å": 0.01, "coupling_taken_at": "Al_Sc(-1)", "Sommerfeld_factor_at_300_K": 1.0, "coefficient_at_300_K_cm³_per_s": 2.5e-12, "cross_section_cm²": {"150 K": 7.1e-21, "450 K": 1.3e-18}, "its_activation_energy_near_300_K_eV": 0.13}}, "hole_capture": {"reaction": "Al_Sc(-1) + h⁺ → Al_Sc(0)", "centre": "attractive", "energy_released_eV": {"HSE06": 5.58, "DD-r²SCAN": 6.17, "HISS": 6.36, "r²SCAN": 4.69}, "barrier_on_the_curves_eV": {"HSE06": "over 2.5", "DD-r²SCAN": "over 2.5", "HISS": "over 2.5", "r²SCAN": "over 2.5"}, "Marcus's_barrier_eV": {"HSE06": "over 2.5", "DD-r²SCAN": "over 2.5", "HISS": "over 2.5", "r²SCAN": "over 2.5"}, "emitted_light_eV": {"HSE06": 4.3, "DD-r²SCAN": 4.8, "HISS": 4.95, "r²SCAN": 3.58}, "its_width_at_0_K_eV": {"HSE06": 0.63, "DD-r²SCAN": 0.65, "HISS": 0.66, "r²SCAN": 0.61}, "doubts_on_the_cross_section": "In HSE06 the capture releases over three times its relaxation energy, where one vibration gives far too little, and other routes usually take over. An attractive centre often captures much faster through its hydrogen-like states.", "direct_multiphonon_cross_section_at_300_K_cm²": {"HSE06": "under 1e-24", "DD-r²SCAN": "under 1e-24", "HISS": "under 1e-24", "r²SCAN": "under 1e-24"}, "in_HSE06": {"coupling_eV_per_u½Å": 0.01, "coupling_taken_at": "Al_Sc(-1)", "Sommerfeld_factor_at_300_K": 13.0}}, "agreement_between_methods": {"the_level_lies": {"in the gap's upper half": "HSE06, DD-r²SCAN and HISS", "outside the gap": "r²SCAN"}, "the_lower_barrier_on_the_curves_is": {"the electron's": "HSE06, DD-r²SCAN, HISS and r²SCAN"}, "the_electron's_capture_is": {"not inverted": "HSE06, DD-r²SCAN, HISS and r²SCAN"}, "the_hole's_capture_is": {"inverted": "HSE06, DD-r²SCAN, HISS and r²SCAN"}, "range_of_λ_among_the_hybrids_as_percent_of_its_mean": 5}, "atoms_in_HSE06": {"orbital_that_takes_the_carrier": "By Löwdin's projections at x = 0.5 and one k-point, which can make like atoms differ, it has 21% on Sc1 (mostly d), 20% on Sc2 (mostly d), 16% on Sc4 (mostly d) and 14% on Sc3 (mostly d), and 9% on the half of the atoms that is furthest from the defect.", "bonds_and_near_distances_that_change_most_Å_from_0_to_-1": ["Sc1–Sc2 3.71 → 3.48", "Sc1–Sc4 3.77 → 3.55", "Sc2–Sc4 3.77 → 3.56", "Sc1–O8 2.114 → 2.267", "O7–Sc2 2.111 → 2.245", "Sc4–O11 2.121 → 2.251", "O4–Al1 1.978 → 1.898", "Sc6–O9 2.131 → 2.053", "O10–Sc5 2.124 → 2.048"], "columns": "atom | place at x = 0, in Å from the defect's middle | move to x = 1, in Å | moments at x = 0 and 1, in μB | Bader charges likewise", "nearest_atoms": ["Al1 | 0.00 0.00 0.00 | 0.00 -0.01 0.02 | 0.00 0.01 | 2.58 2.58", "O1 | -1.29 1.24 -0.83 | 0.01 -0.01 -0.01 | 0.00 0.00 | -1.50 -1.51", "O2 | -1.24 -0.83 1.29 | 0.00 0.00 0.00 | 0.00 0.00 | -1.50 -1.51", "O3 | 0.83 1.29 1.24 | 0.00 0.00 0.04 | 0.00 0.00 | -1.50 -1.50", "O4 | 1.24 0.83 -1.29 | -0.01 -0.07 0.10 | 0.00 0.03 | -1.50 -1.55", "O5 | 1.29 -1.24 0.83 | 0.00 -0.01 0.03 | 0.00 0.00 | -1.50 -1.50", "O6 | -0.83 -1.29 -1.24 | -0.02 -0.02 0.00 | 0.00 0.00 | -1.50 -1.50", "Sc1 | 0.02 2.42 -2.06 | 0.10 -0.08 -0.06 | 0.00 0.22 | 2.14 1.97", "Sc2 | 2.79 -0.01 -2.44 | -0.06 0.10 -0.07 | 0.00 0.21 | 2.14 2.00", "O7 | 3.54 -1.29 -0.94 | 0.00 0.00 0.01 | 0.00 0.00 | -1.43 -1.43", "O8 | -1.29 3.94 -1.39 | 0.00 0.02 0.00 | 0.00 0.00 | -1.43 -1.43", "Sc3 | 0.00 0.00 -4.91 | 0.04 0.04 0.05 | 0.00 0.10 | 2.15 2.11", "O9 | 0.94 3.52 -3.62 | -0.07 0.11 0.00 | 0.00 0.03 | -1.43 -1.46", "O10 | 3.52 1.29 -3.97 | 0.11 0.01 -0.07 | 0.00 0.03 | -1.43 -1.46", "Sc4 | 2.46 2.81 -4.92 | -0.07 -0.05 0.10 | 0.00 0.17 | 2.14 2.06", "Sc5 | 4.92 0.00 -4.92 | 0.02 -0.01 0.00 | 0.00 0.01 | 2.15 2.15", "Sc6 | 0.00 4.92 -4.92 | 0.00 0.02 -0.01 | 0.00 0.01 | 2.15 2.15", "O11 | 3.97 3.53 -6.21 | 0.01 0.00 0.00 | 0.00 0.00 | -1.43 -1.43"]}, "curves_in_HSE06": {"columns": "x | Q in u½Å | the cell's energy in eV above its own minimum, of Al_Sc(0) | of Al_Sc(-1). Brackets mark a point that the curve leaves out, as one charge's electrons are changing their state there or before it, and a dash one that wasn't obtained.", "points": ["-1.55 | -3.17 | 2.613 | (2.866)", "-1.15 | -2.36 | 1.409 | (1.689)", "-0.76 | -1.56 | 0.607 | (0.909)", "-0.37 | -0.76 | 0.143 | (0.463)", "0.00 | 0.00 | 0.000 | (0.330)", "0.25 | 0.51 | 0.063 | (0.368)", "0.50 | 1.03 | 0.252 | 0.190", "0.75 | 1.54 | 0.563 | 0.051", "1.00 | 2.05 | 0.996 | 0.000", "1.42 | 2.92 | 1.999 | 0.158", "1.81 | 3.72 | 3.250 | 0.612", "2.22 | 4.55 | 4.842 | 1.409", "2.64 | 5.41 | 6.819 | 2.608"]}, "host_crystal": {"primitive_cell_Å": ["4.9169 4.9169 4.9169", "4.9169 -4.9169 -4.9169", "-4.9169 4.9169 -4.9169"], "supercell_matrix": [[1, 2, 1], [-2, -1, -1], [-1, 0, 1]], "nearest_image_Å": 13.9, "means_over_directions_in_r²SCAN": {"optical_permittivity": 4.26, "static_permittivity": 15.6, "mean_longitudinal_optical_phonon_meV": 87}, "masses_of_one_band_and_valley_in_HSE06": {"electron": {"density_of_states": 1.1, "harmonic_mean": 1.1}, "hole": {"density_of_states": 6.8, "harmonic_mean": 1.6}}}, "notes_on_the_results": {"notes_with_values_in_HSE06_unless_they_name_another_method": ["In r²SCAN the level lies outside the gap, so one of the two charges would give up its carrier to a band."]}, "run_times": ["HSE06 relaxation and search for lower electronic states in our DFT code, 3 runs (160 atoms): 28 to 31 s each on one H100.", "HSE06 in our DFT code: both charges' relaxations, the points of both curves, and the searches for lower electronic states (160 atoms): 213 s on one H100.", "HSE06 relaxation of the perfect supercell, and band edges in the primitive cell, in our DFT code (160 atoms): 14 s on one H100.", "HSE06 electron–phonon couplings with the band edges in our DFT code (160 atoms): 104 s on one H100.", "DD-r²SCAN in our DFT code: both charges' relaxations, the points of both curves, and the searches for lower electronic states (160 atoms): 337 s on one H100.", "DD-r²SCAN relaxation of the perfect supercell, and band edges in the primitive cell, in our DFT code (160 atoms): 17 s on one H100.", "HISS in our DFT code: both charges' relaxations, the points of both curves, and the searches for lower electronic states (160 atoms): 244 s on one H100.", "HISS relaxation of the perfect supercell, and band edges in the primitive cell, in our DFT code (160 atoms): 27 s on one H100.", "r²SCAN in our DFT code: both charges' relaxations, the points of both curves, and the searches for lower electronic states (160 atoms): 1,232 s on 32 vCPUs (AMD EPYC 9755).", "r²SCAN relaxation of the perfect supercell, and band edges in the primitive cell, in our DFT code (160 atoms): 42 s on 32 vCPUs (AMD EPYC)."]}